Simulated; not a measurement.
{"formula": "CaSn2S5", "space_group": "Pmmn", "property": "lattice thermal conductivity", "of": {"temperature_K": 600}, "method": {"name": "the phonons' Boltzmann equation by relaxation times, with three-phonon and isotope scattering, and wave-like tunnelling between branches, on forces from r²SCAN+rVV10", "program": "The DFT code and phono3py 4.13, with our own scripts for the force constants", "known_error": "In our tests near 300 K, some in PBEsol, crystals that were too anharmonic for this method or had imaginary modes came out at 0.3 to 4 times the measured value."}, "notes": ["The crystal is taken as perfectly ordered, and any mixing of its elements on one kind of site, as in a solid solution, would usually lower the conductivity, and greatly if their masses differ widely.", "An element's sites are numbered in the order in which the structure lists them.", "Wavevectors q are in the reciprocal axes of the conventional cell.", "The values leave out spin–orbit coupling.", "The remaining notes are on the crystal's structure and ground state.", "The gap in r²SCAN+rVV10 is typically 20 to 30% too narrow, by our tests."], "caution": "Some of these results are doubtful; see the notes after them.", "values": {"conductivity_W_per_m_K": null}, "structure": {"origin_choice": 2, "cell": {"a": 3.815, "b": 17.381, "c": 6.462}, "sites": [["Ca", "2a", 0.25, 0.25, 0.0327], ["Sn", "4e", 0.25, 0.6245, 0.4892], ["S", "2b", 0.25, 0.75, 0.303], ["S", "4e", 0.25, 0.066, 0.6835], ["S", "4e", 0.25, 0.6396, 0.8456]], "relaxed_in": "r²SCAN+rVV10", "starting_structure": "a calculated one from the Alexandria database"}, "ground_state": {"method": "r²SCAN+rVV10", "program": "dft", "energy_above_hull_meV_per_atom": 125, "magnetic_order": "none"}, "notes_on_the_results": {"notes": ["The conductivity isn't settled, since the fitted force constants give imaginary phonons, among them one of 5i cm⁻¹ at q = (0, 1/3, 0) (in the Brillouin zone of Pmmn), moving the atoms mostly along c, with 52% of its kinetic energy on Sn and 38% on S (16% on S3 and 15% on S2), which may be the fit's error or a real instability.", "With the imaginary modes simply left out, phono3py gives 1.5 W/(m K) at 600 K, as a mean over directions, with principal values from 0.48 to 3.2. That is by relaxation times and tunnelling, and without four-phonon scattering. It may be far off, and counts as no value. In our test in DFT, five real crystals with modes of up to 110i cm⁻¹ came out at 0.3 to 1.9 times their measured conductivities.", "Its harmonic spectrum, by frozen waves, leaves it unsettled whether any mode is imaginary. The lowest came out at 1i cm⁻¹ at q = (0, 0, 1/5).", "The remaining notes are on the crystal's structure and ground state.", "Another structure of this formula, one from the Materials Project in space group Pbam, lies 48 meV per atom below the crystal."]}, "run_times": {"this_property": ["Drawing of randomly displaced supercells: 2 s on 4 vCPUs (Intel Xeon).", "r²SCAN+rVV10 single point, 90 runs: from 6 s (48 atoms, 5 k-points) to 48 s (80 atoms, 16 k-points) on 16 vCPUs, summing to 22 min.", "r²SCAN DFPT permittivity and Born charges with their ground state (16 atoms, 36 k-points, 180-point k-mesh for the density and further k-points of its own for the field's response): 2.1 min on 16 vCPUs (Intel Xeon).", "phono3py, harmonic phonons, after a fit of force constants to given forces (16 atoms, 459 q-points): 61 s on 16 vCPUs (AMD EPYC).", "phono3py, phonon Boltzmann transport by relaxation times with three-phonon scattering, after a fit of force constants to given forces (16 atoms, 459 q-points): 2.4 min on 16 vCPUs (AMD EPYC).", "Together these used 7.5 vCPU-hours."]}}